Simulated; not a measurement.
{"series": "The size of Fe on a site of Ni in metals", "what_changes": "the host", "about": "These values are gathered from the members' own records, and the series may have further members that aren't given here. A pair of members is compared in the methods that have both. The methods disagree on it if two put it in opposite orders, each by more than any stated margin, and it's otherwise too close to tell if one is within that margin. Signs are counted likewise. A percentage is null where the mean size is within the margin. Agreement between methods doesn't show that they're right.", "quantities": [{"quantity": "the relaxation volume, in Å³", "methods_and_checks": ["Plane-wave PAW DFT, from supercells' stresses, with each method on its own lattice. On about 4×4×4 k-points the main method (PBEsol, or RPBE in Fe, Co and Ni) missed 63 measured volumes of solutes and vacancies in elemental metals by just over 25% of their mean size on average, with every clear sign right, which narrowly fails a mark that was set beforehand. It was worst in iron and for both vacancies that were checked, whose contractions came out about twice the measured ones. No compound was checked. The series' departures from straight lines depend on the k-mesh, and are unsure."], "members": [{"member": "B2 NiAl", "PBEsol": -0.6, "r²SCAN": 0.8, "RPBE": -0.1}, {"member": "fluorite-type NiSi2", "PBEsol": -4.7, "r²SCAN": -5.2, "RPBE": -5.2}, {"member": "orthorhombic NiSi", "PBEsol": -0.3, "r²SCAN": -0.4, "RPBE": -0.5}], "agreement": {"margin": 0.7, "all methods": {"on_each_member's_sign": {"agree": 1, "disagree": 0, "too_close_to_tell": 2}, "on_each_pair's_order": {"agree": 2, "disagree": 0, "too_close_to_tell": 1}}, "r²SCAN against PBEsol": {"on_each_member's_sign": {"agree": 1, "disagree": 0, "too_close_to_tell": 2}, "on_each_pair's_order": {"agree": 2, "disagree": 0, "too_close_to_tell": 1}, "mean_difference": 0.267, "mean_absolute_difference_as_percent_of_the_mean_size": 35.7, "mean_absolute_difference_in_changes_between_members_as_percent_of_their_mean_size": 43.2}, "RPBE against PBEsol": {"on_each_member's_sign": {"agree": 1, "disagree": 0, "too_close_to_tell": 2}, "on_each_pair's_order": {"agree": 2, "disagree": 0, "too_close_to_tell": 1}, "mean_difference": -0.0667, "mean_absolute_difference_as_percent_of_the_mean_size": 21.4, "mean_absolute_difference_in_changes_between_members_as_percent_of_their_mean_size": 22.7}}}]}